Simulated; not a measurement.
{"series": "Core levels after adsorption of O on the H-ended close-packed faces of group IV", "what_changes": "the crystal", "about": "These values are gathered from the members' own records, and the series may have further members that aren't given here. A pair of members is compared in the methods that have both. The methods disagree on it if two put it in opposite orders, each by more than any stated margin, and it's otherwise too close to tell if one is within that margin. Signs are counted likewise. A percentage is null where the mean size is within the margin. Agreement between methods doesn't show that they're right.", "quantities": [{"quantity": "O 1s binding energy from the clean face's vacuum level, in eV", "methods_and_checks": ["Plane-wave PAW DFT in VASP 6.6.1, as the difference of total energies with and without a core hole, corrected on a surface for the hole's periodic images. Each functional takes the same structure, which r²SCAN+rVV10 in our DFT code relaxed, mostly from a learned potential's proposal. Each element's binding energies are tied to one measured line, so the functionals' agreement on their size shows little, and it's their changes between members that test them. The runs have a frozen core, and on our test molecules r²SCAN's 2p shifts of Al, Si, P and S were on average 6 to 7% larger than all-electron PySCF's, by up to 0.6 eV, and some metals' were off by as large a share or more. A small shift whose initial- and final-state parts nearly cancel can be off by a larger one. A member with unlike atoms of an element gives the sort that its note names. Unless the quantity names an element, that atom can be of another element from one member to the next, as the one that binds comes first. Outside metals each face has its own zero, its vacuum level, so a change of binding energy between faces includes that of their potentials, and spectra wouldn't show it as it stands. Members can differ in their site and coverage, and their own records have the known errors."], "members": [{"member": "4H-SiC(000-1), with one H on each top C atom", "note": "1s of O, bonded to C and Si of the surface", "r²SCAN": 534.64, "HSE06": 534.59, "PBEsol": 534.77}, {"member": "4H-SiC(0001), with one H on each top Si atom", "note": "1s of O, bonded to C and Si of the surface", "r²SCAN": 536.79, "HSE06": 536.72, "PBEsol": 536.88}], "agreement": {"margin": 0.1, "all methods": {"on_each_member's_sign": {"agree": 2, "disagree": 0}, "on_each_pair's_order": {"agree": 1, "disagree": 0}}, "HSE06 against r²SCAN": {"on_each_member's_sign": {"agree": 2, "disagree": 0}, "on_each_pair's_order": {"agree": 1, "disagree": 0}, "mean_difference": -0.06, "mean_absolute_difference_as_percent_of_the_mean_size": 0.0, "mean_absolute_difference_in_changes_between_members_as_percent_of_their_mean_size": 0.9}, "PBEsol against r²SCAN": {"on_each_member's_sign": {"agree": 2, "disagree": 0}, "on_each_pair's_order": {"agree": 1, "disagree": 0}, "mean_difference": 0.11, "mean_absolute_difference_as_percent_of_the_mean_size": 0.0, "mean_absolute_difference_in_changes_between_members_as_percent_of_their_mean_size": 1.9}}}, {"quantity": "shift from the substrate's own line, of a surface atom that the species has changed, in eV", "methods_and_checks": ["Plane-wave PAW DFT in VASP 6.6.1, as the difference of total energies with and without a core hole, corrected on a surface for the hole's periodic images. Each functional takes the same structure, which r²SCAN+rVV10 in our DFT code relaxed, mostly from a learned potential's proposal. Each element's binding energies are tied to one measured line, so the functionals' agreement on their size shows little, and it's their changes between members that test them. The runs have a frozen core, and on our test molecules r²SCAN's 2p shifts of Al, Si, P and S were on average 6 to 7% larger than all-electron PySCF's, by up to 0.6 eV, and some metals' were off by as large a share or more. A small shift whose initial- and final-state parts nearly cancel can be off by a larger one. A member with unlike atoms of an element gives the sort that its note names. Unless the quantity names an element, that atom can be of another element from one member to the next, as the one that binds comes first. Outside metals each face has its own zero, its vacuum level, so a change of binding energy between faces includes that of their potentials, and spectra wouldn't show it as it stands. Members can differ in their site and coverage, and their own records have the known errors."], "members": [{"member": "4H-SiC(000-1), with one H on each top C atom", "note": "2p3/2 of surface Si bonded to 3 C, and to O of the species", "r²SCAN": 0.45, "HSE06": 0.46, "PBEsol": 0.44}, {"member": "4H-SiC(0001), with one H on each top Si atom", "note": "1s of surface C bonded to 3 Si, and to O of the species", "r²SCAN": 1.43, "HSE06": 1.44, "PBEsol": 1.41}], "agreement": {"margin": 0.1, "all methods": {"on_each_member's_sign": {"agree": 2, "disagree": 0}, "on_each_pair's_order": {"agree": 1, "disagree": 0}}, "HSE06 against r²SCAN": {"on_each_member's_sign": {"agree": 2, "disagree": 0}, "on_each_pair's_order": {"agree": 1, "disagree": 0}, "mean_difference": 0.01, "mean_absolute_difference_as_percent_of_the_mean_size": 1.1, "mean_absolute_difference_in_changes_between_members_as_percent_of_their_mean_size": 0.0}, "PBEsol against r²SCAN": {"on_each_member's_sign": {"agree": 2, "disagree": 0}, "on_each_pair's_order": {"agree": 1, "disagree": 0}, "mean_difference": -0.015, "mean_absolute_difference_as_percent_of_the_mean_size": 1.6, "mean_absolute_difference_in_changes_between_members_as_percent_of_their_mean_size": 1.0}}}]}